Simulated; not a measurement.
{"layers_of": "AlF", "formula": "AlF", "series": "Only the coverage changes.", "face": "Ir(111)", "about": "Part of a network of reactions for the thermal atomic layer deposition of Ir on itself. The slab was cut from the crystal at rev-vdW-DF2's lattice (a = 3.859 Å), and is 11.1 Å thick, with its lowest 67% of atoms held. In rev-vdW-DF2's tests of this slab with Cl, CO and an adatom, a finer k-mesh than the energies' moved an energy of adsorption by up to 0.02 eV (1.0%), a wider cell (where the site was the same) by 0.05 eV (2.3%), and more held layers by 0.06 eV (2.9%), where the percentages are of those energies' mean size.", "method": "Plane-wave PAW DFT in our DFT code. rev-vdW-DF2 made the structures and vibrations, from starts that learned potentials proposed, and r²SCAN+rVV10, optB88-vdW and RPBE are single points on those structures. optB88-vdW is close kin to rev-vdW-DF2, so their agreement shows little. RPBE has no dispersion, so it binds large fragments too weakly, to the slab and to each other. A star marks what is adsorbed. Energies are electronic, with no zero-point energy unless they say so. PET-MAD ran with D3 dispersion. The slab is Ir96, with its lowest 64 atoms held, in a cell of 1.03 nm² by 27.5 Å, with a dipole correction. Its k-mesh is 2×2 shifted for structures and 3×3 shifted for energies, which are extrapolated from a Gaussian smearing of 0.2 eV. Each energy had a search for lower electronic states. rev-vdW-DF2's also tested for a magnet, and the other methods have spin only where it found one. Each layer is the lowest that was found with every copy whole and touching the slab, and with no atom of the slab over about 1.8 Å from its site. It has to repeat with the cell, so an order that doesn't fit is missed. Copies may not come within bonding distance, of about 1.25 single bonds, except by metal, Si or B atoms, or as bare P. Nothing here tests a layer against breaking up, or against a compound of the film.", "known_errors": ["Against 9 binding energies of H, O and small molecules on Ru, Rh and Ir, derived from measurements, the mean absolute error was 0.33 eV (29% of the mean size) in rev-vdW-DF2, 0.49 (43%) in r²SCAN+rVV10, 0.33 (29%) in optB88-vdW and 0.29 (25%) in RPBE. In rev-vdW-DF2, all of them were too strong. RPBE's error is mostly that of NH₃ and two alkanes, which it binds too weakly or not at all. In rev-vdW-DF2, 7 differences between them of over 0.2 eV (0.61 on average) were 25% off, and 100% had the right sign. So rev-vdW-DF2 missed our pass mark (0.2 eV and 25%, with differences under 50% off and 85% right in sign). Trends between faces are barely tested. No measured case had a halogen, a precursor or a large ligand, or was on Mo or a compound.", "Against the 7 densest layers seen in vacuum on Ru and Rh, the mean absolute error was 0.10 of a layer (17% of the mean size) in rev-vdW-DF2, 0.14 (23%) in r²SCAN+rVV10, 0.10 (17%) in optB88-vdW and 0.08 (14%) in RPBE. Ours end where one more molecule binds by under 30 kT, partly at assumed temperatures, and Cl's and Br's were 56% and 31% too dense in rev-vdW-DF2, though slow sticking may limit the measured ones. Against 2 measured falls of binding with coverage on Ru, the mean absolute error was 0.18 eV (41% of the mean size) in rev-vdW-DF2, 0.15 (34%) in r²SCAN+rVV10, 0.18 (40%) in optB88-vdW and 0.07 (16%) in RPBE. So rev-vdW-DF2 met our pass mark (20% in the layers, and 0.2 eV and 50% in the falls). No measured case was of a large ligand, or on Mo or a compound.", "For 42 random fragments and faces, a search twice as long from another seed differed by 0.010 eV a copy on average over 216 counts (4% of their mean change with coverage), and 0.24 at worst, where no atom of the slab had moved by over 0.8 Å. Where one had, it was 0.037 eV a copy on average over 69 counts (11% of their mean change with coverage), and 0.23 at worst.", "In 54 random cases with no spin in the narrower cells, VASP's r²SCAN+rVV10 gave the changes in a copy's mean energy with coverage within 0.011 eV of this program's on average (2.4% of their mean size), and 0.05 eV at worst."], "search": "At each count the learned potential PET-MAD began 64 to 96 relaxations, of ordered and random arrangements and of changes to the lowest. Another learned potential also ranked the lowest, with short anneals. DFT relaxed up to 4 of each count, and a lower one may exist.", "reaction": "AlF(g) → AlF*", "how_to_read": "A further copy's energy is the mean for those added since the row before. Structures have z from the clean slab's highest atom. Only the last listed copy vibrates, with everything else still, and it needn't be a typical one.", "clean_face_in_rev-vdW-DF2": {"sides_Å": [[10.91, 0.0], [-5.46, 9.45]], "repeats_of_its_smallest_cell": 16, "work_function_eV": 5.75, "highest_atoms_Å": "Ir 0.00 0.00 -2.18; Ir -1.36 2.36 -2.18; Ir -2.72 4.72 -2.18; Ir -4.09 7.09 -2.18; Ir 2.73 0.00 -2.18; Ir 1.37 2.36 -2.18; Ir 0.00 4.72 -2.18; Ir -1.36 7.09 -2.18; Ir 5.46 0.00 -2.18; Ir 4.10 2.36 -2.18; Ir 2.73 4.72 -2.18; Ir 1.37 7.09 -2.18; Ir 8.19 0.00 -2.18; Ir 6.83 2.36 -2.18; Ir 5.46 4.72 -2.18; Ir 4.10 7.09 -2.18; Ir 0.01 1.57 0.00; Ir -1.35 3.93 0.00; Ir -2.72 6.29 0.00; Ir -4.08 8.66 0.00; Ir 2.74 1.57 0.00; Ir 1.38 3.93 0.00; Ir 0.01 6.29 0.00; Ir -1.35 8.66 0.00; Ir 5.47 1.57 0.00; Ir 4.11 3.93 0.00; Ir 2.74 6.29 0.00; Ir 1.38 8.66 0.00; Ir 8.20 1.57 0.00; Ir 6.83 3.93 0.00; Ir 5.47 6.29 0.00; Ir 4.11 8.66 0.00"}, "layers": [{"copies": 1, "per_nm²": 1.0, "each_further_copy_eV": {"rev-vdW-DF2": -3.39, "r²SCAN+rVV10": -4.01, "optB88-vdW": -3.34, "RPBE": -3.01, "range": "1.00 eV, 29% of their mean size (0.67 eV without RPBE)", "signs": "agree"}, "in_rev-vdW-DF2": {"copies_by_their_bonds": {"Al to 3 Ir": 1}, "bonds_to_the_slab_Å": {"Al–Ir": "2.49 to 2.50"}, "mean_bader_charge_e": 1.28, "work_function_eV": 6.08, "largest_move_of_a_slab_atom_Å": 0.08, "the_last_copy's_wavenumbers_cm-1": "82 83 167 170 260 848", "structure_Å": "Al 0.02 4.71 1.93; F 0.02 4.72 3.58"}}, {"copies": 4, "per_nm²": 3.9, "each_further_copy_eV": {"rev-vdW-DF2": -3.76, "r²SCAN+rVV10": -4.52, "optB88-vdW": -3.68, "RPBE": -3.23, "range": "1.29 eV, 34% of their mean size (0.84 eV without RPBE)", "signs": "agree"}, "mean_of_all_copies_eV": {"rev-vdW-DF2": -3.67, "r²SCAN+rVV10": -4.39, "optB88-vdW": -3.6, "RPBE": -3.17}, "in_rev-vdW-DF2": {"copies_by_their_bonds": {"Al to 3 Ir": 4}, "bonds_to_the_slab_Å": {"Al–Ir": "2.47 to 2.51"}, "to_the_nearest_other_copy_Å": "1.85", "contacts_of_bonding_length_between_copies": {"Al–Al": 4, "Al–F": 4}, "mean_bader_charge_e": 1.3, "work_function_eV": 4.85, "largest_move_of_a_slab_atom_Å": 0.1, "the_last_copy's_wavenumbers_cm-1": "124 194 265 360 424 522", "structure_Å": "Al 9.65 2.31 1.97; F 9.07 1.07 3.21; Al 8.29 -0.06 1.97; F 7.70 -1.30 3.21; Al 1.46 7.03 1.97; F 0.88 5.79 3.21; Al 0.10 4.67 1.97; F -0.48 3.43 3.21"}}, {"copies": 6, "per_nm²": 5.8, "each_further_copy_eV": {"rev-vdW-DF2": -3.41, "r²SCAN+rVV10": -4.02, "optB88-vdW": -3.37, "RPBE": -3.01, "range": "1.01 eV, 29% of their mean size (0.65 eV without RPBE)", "signs": "agree"}, "mean_of_all_copies_eV": {"rev-vdW-DF2": -3.58, "r²SCAN+rVV10": -4.27, "optB88-vdW": -3.52, "RPBE": -3.12}, "in_rev-vdW-DF2": {"copies_by_their_bonds": {"Al to 3 Ir": 6}, "bonds_to_the_slab_Å": {"Al–Ir": "2.46 to 2.53"}, "to_the_nearest_other_copy_Å": "1.86 to 3.29", "contacts_of_bonding_length_between_copies": {"Al–Al": 4, "Al–F": 4}, "mean_bader_charge_e": 1.29, "work_function_eV": 5.42, "largest_move_of_a_slab_atom_Å": 0.21, "the_last_copy's_wavenumbers_cm-1": "134 199 251 334 402 509", "structure_Å": "Al 4.00 7.04 1.98; F 5.40 7.23 3.19; Al -1.28 6.98 2.01; F 0.00 6.32 3.18; Al 4.23 0.83 2.00; F 4.34 0.72 3.66; Al 1.37 5.72 2.03; F 2.72 6.38 3.16; Al 1.27 2.28 1.99; F 1.18 2.27 3.66; Al -4.10 7.14 2.00; F -2.70 7.14 3.21"}}, {"copies": 8, "per_nm²": 7.8, "each_further_copy_eV": {"rev-vdW-DF2": -3.76, "r²SCAN+rVV10": -4.6, "optB88-vdW": -3.66, "RPBE": -3.12, "range": "1.48 eV, 39% of their mean size (0.94 eV without RPBE)", "signs": "agree"}, "mean_of_all_copies_eV": {"rev-vdW-DF2": -3.63, "r²SCAN+rVV10": -4.35, "optB88-vdW": -3.55, "RPBE": -3.12}, "in_rev-vdW-DF2": {"copies_by_their_bonds": {"Al to 3 Ir": 8}, "bonds_to_the_slab_Å": {"Al–Ir": "2.48 to 2.50"}, "to_the_nearest_other_copy_Å": "1.85 to 1.86", "contacts_of_bonding_length_between_copies": {"Al–Al": 8, "Al–F": 8}, "mean_bader_charge_e": 1.29, "work_function_eV": 4.47, "largest_move_of_a_slab_atom_Å": 0.14, "the_last_copy's_wavenumbers_cm-1": "133 215 268 349 419 510", "structure_Å": "Al -2.66 4.74 1.99; F -2.01 3.55 3.25; Al 4.04 5.48 2.02; F 3.39 6.68 3.27; Al 5.40 3.12 2.02; F 4.75 4.32 3.27; Al 2.67 7.84 2.02; F 2.02 9.04 3.27; Al -1.30 2.38 1.99; F -0.64 1.18 3.25; Al 6.77 0.75 2.02; F 6.12 1.95 3.27; Al -4.03 7.10 1.99; F -3.37 5.91 3.25; Al -5.39 9.47 1.99; F -4.74 8.27 3.25"}}, {"copies": 10, "per_nm²": 9.7, "each_further_copy_eV": {"rev-vdW-DF2": -2.96, "r²SCAN+rVV10": -3.62, "optB88-vdW": -2.89, "RPBE": -2.46, "range": "1.16 eV, 39% of their mean size (0.73 eV without RPBE)", "signs": "agree"}, "mean_of_all_copies_eV": {"rev-vdW-DF2": -3.49, "r²SCAN+rVV10": -4.2, "optB88-vdW": -3.42, "RPBE": -2.99}, "in_rev-vdW-DF2": {"copies_by_their_bonds": {"Al to 3 Ir": 10}, "bonds_to_the_slab_Å": {"Al–Ir": "2.38 to 2.60"}, "to_the_nearest_other_copy_Å": "1.83 to 3.01", "contacts_of_bonding_length_between_copies": {"Al–Al": 14, "Al–F": 8}, "mean_bader_charge_e": 1.29, "work_function_eV": 5.12, "largest_move_of_a_slab_atom_Å": 0.22, "the_last_copy's_wavenumbers_cm-1": "72 90 174 246 287 806", "structure_Å": "Al -2.80 4.68 2.06; F -2.30 3.39 3.31; Al 4.10 5.51 2.04; F 3.44 6.72 3.28; Al 5.39 3.10 2.02; F 4.81 4.34 3.28; Al 2.66 7.84 2.02; F 1.94 9.00 3.26; Al -1.49 2.26 2.09; F -0.92 1.00 3.31; Al 6.69 0.71 2.01; F 6.04 1.90 3.26; Al -4.00 7.12 2.01; F -3.42 5.90 3.28; Al -5.51 9.38 2.06; F -4.77 8.23 3.28; Al 1.80 2.44 1.91; F 1.97 2.32 3.57; Al 0.31 5.05 1.91; F 0.29 5.26 3.57"}}, {"copies": 12, "per_nm²": 11.6, "each_further_copy_eV": {"rev-vdW-DF2": -3.22, "r²SCAN+rVV10": -3.95, "optB88-vdW": -3.11, "RPBE": -2.57, "range": "1.38 eV, 43% of their mean size (0.84 eV without RPBE)", "signs": "agree"}, "mean_of_all_copies_eV": {"rev-vdW-DF2": -3.45, "r²SCAN+rVV10": -4.16, "optB88-vdW": -3.37, "RPBE": -2.92}, "in_rev-vdW-DF2": {"copies_by_their_bonds": {"Al to 3 Ir": 12}, "bonds_to_the_slab_Å": {"Al–Ir": "2.43 to 2.54"}, "to_the_nearest_other_copy_Å": "1.86 to 1.88", "contacts_of_bonding_length_between_copies": {"Al–Al": 16, "Al–F": 12}, "mean_bader_charge_e": 1.29, "work_function_eV": 4.48, "largest_move_of_a_slab_atom_Å": 0.25, "the_last_copy's_wavenumbers_cm-1": "154 257 274 346 413 503", "structure_Å": "Al 2.83 3.09 2.01; F 3.53 4.26 3.28; Al 4.19 5.46 2.01; F 4.90 6.62 3.28; Al -1.62 7.24 1.95; F -2.32 6.06 3.23; Al -0.26 9.60 1.95; F -0.95 8.43 3.23; Al 9.73 2.26 2.10; F 9.15 1.02 3.37; Al 6.57 2.51 1.95; F 5.87 1.34 3.23; Al 7.93 4.87 1.95; F 7.23 3.70 3.23; Al 5.56 7.82 2.01; F 6.26 8.99 3.28; Al 1.46 0.73 2.01; F 2.17 1.90 3.28; Al 1.55 6.98 2.10; F 0.97 5.74 3.37; Al 2.91 9.35 2.10; F 2.33 8.11 3.37; Al 0.18 4.62 2.10; F -0.40 3.38 3.37"}}, {"copies": 13, "per_nm²": 12.6, "each_further_copy_eV": {"rev-vdW-DF2": -1.68, "r²SCAN+rVV10": -2.63, "optB88-vdW": -1.58, "RPBE": -0.71, "range": "1.92 eV, 116% of their mean size (1.05 eV without RPBE)", "signs": "agree"}, "mean_of_all_copies_eV": {"rev-vdW-DF2": -3.31, "r²SCAN+rVV10": -4.04, "optB88-vdW": -3.23, "RPBE": -2.75}, "in_rev-vdW-DF2": {"copies_by_their_bonds": {"Al to 3 Ir": 13}, "bonds_to_the_slab_Å": {"Al–Ir": "2.43 to 2.65"}, "to_the_nearest_other_copy_Å": "1.80 to 2.86", "contacts_of_bonding_length_between_copies": {"Al–Al": 30, "Al–F": 16}, "work_function_eV": 5.09, "largest_move_of_a_slab_atom_Å": 0.17, "the_last_copy's_wavenumbers_cm-1": "222 244 287 372 433 558", "structure_Å": "Al 2.64 9.39 2.12; F 2.96 7.93 3.23; Al 5.49 9.45 2.07; F 5.61 7.93 3.21; Al 5.46 0.10 2.05; F 6.77 0.42 3.29; Al 2.88 -0.08 2.10; F 1.35 0.73 3.19; Al 5.43 4.65 2.10; F 5.31 3.24 3.24; Al 1.32 5.54 1.94; F 1.35 5.60 3.60; Al 4.15 2.36 2.11; F 2.76 2.90 3.24; Al 6.89 7.11 2.04; F 6.86 5.49 3.19; Al 3.89 6.92 2.06; F 4.29 5.61 3.22; Al -1.25 7.08 2.03; F -1.51 5.69 3.21; Al 9.54 2.42 2.11; F 9.54 0.79 3.20; Al 8.28 4.69 2.10; F 8.40 3.28 3.25; Al 1.40 2.58 2.10; F 0.03 2.95 3.22"}}, {"copies": 14, "per_nm²": 13.6, "each_further_copy_eV": {"rev-vdW-DF2": -2.0, "r²SCAN+rVV10": -2.76, "optB88-vdW": -1.81, "RPBE": -1.31, "range": "1.45 eV, 74% of their mean size (0.95 eV without RPBE)", "signs": "agree"}, "mean_of_all_copies_eV": {"rev-vdW-DF2": -3.22, "r²SCAN+rVV10": -3.95, "optB88-vdW": -3.13, "RPBE": -2.64}, "in_rev-vdW-DF2": {"copies_by_their_bonds": {"Al to 3 Ir": 14}, "bonds_to_the_slab_Å": {"Al–Ir": "2.44 to 2.65"}, "to_the_nearest_other_copy_Å": "1.83 to 2.88", "contacts_of_bonding_length_between_copies": {"Al–Al": 36, "Al–F": 20}, "mean_bader_charge_e": 1.2, "work_function_eV": 4.85, "largest_move_of_a_slab_atom_Å": 0.17, "the_last_copy's_wavenumbers_cm-1": "234 275 295 368 387 432", "structure_Å": "Al 1.33 6.98 2.08; F 1.55 5.61 3.27; Al 2.52 4.60 2.08; F 2.91 3.24 3.26; Al 10.96 0.14 2.09; F 9.58 0.59 3.25; Al 8.41 4.62 2.11; F 8.07 3.21 3.24; Al 2.66 -0.06 2.06; F 1.41 0.62 3.25; Al 3.98 2.35 2.07; F 4.18 0.83 3.26; Al 0.01 9.44 2.06; F 0.08 7.91 3.26; Al -1.45 7.06 2.07; F -1.53 5.65 3.26; Al 6.95 2.38 2.05; F 6.87 0.80 3.23; Al 0.01 3.12 1.94; F 0.01 3.18 3.60; Al 5.48 4.73 2.05; F 5.48 3.14 3.18; Al 4.20 7.13 2.05; F 4.20 5.54 3.20; Al 6.81 7.18 2.08; F 6.80 5.43 3.18; Al 2.84 9.52 2.05; F 2.75 7.89 3.18"}}, {"copies": 15, "per_nm²": 14.5, "each_further_copy_eV": {"rev-vdW-DF2": -1.23, "r²SCAN+rVV10": -2.07, "optB88-vdW": -1.01, "RPBE": -0.44, "range": "1.63 eV, 137% of their mean size (1.06 eV without RPBE)", "signs": "agree"}, "mean_of_all_copies_eV": {"rev-vdW-DF2": -3.09, "r²SCAN+rVV10": -3.83, "optB88-vdW": -2.99, "RPBE": -2.5}, "in_rev-vdW-DF2": {"copies_by_their_bonds": {"Al to 3 Ir": 15}, "bonds_to_the_slab_Å": {"Al–Ir": "2.45 to 2.54"}, "to_the_nearest_other_copy_Å": "1.84 to 1.99", "contacts_of_bonding_length_between_copies": {"Al–Al": 42, "Al–F": 27}, "work_function_eV": 4.14, "largest_move_of_a_slab_atom_Å": 0.15, "the_last_copy's_wavenumbers_cm-1": "205 269 291 336 366 405", "structure_Å": "Al 10.95 -0.02 2.02; F 9.54 0.79 3.24; Al 4.03 2.45 2.04; F 2.74 2.94 3.26; Al 1.45 2.45 2.04; F 0.01 3.14 3.25; Al 5.45 -0.02 2.02; F 4.17 0.77 3.22; Al -1.44 7.13 2.04; F -1.39 5.46 3.22; Al 9.58 2.37 2.02; F 8.20 3.12 3.24; Al 4.06 6.97 2.04; F 2.74 7.87 3.25; Al 1.42 6.97 2.04; F 0.04 7.93 3.22; Al 5.35 4.73 2.04; F 4.29 5.61 3.26; Al 8.20 -0.03 2.02; F 6.85 0.79 3.24; Al 0.13 4.74 2.04; F 1.20 5.61 3.26; Al 8.20 4.75 2.02; F 6.87 5.46 3.22; Al 6.82 2.37 2.02; F 5.47 3.14 3.25; Al -3.99 7.13 2.04; F -5.47 7.93 3.22; Al -2.72 9.35 2.04; F -4.14 10.23 3.22"}}, {"copies": 16, "per_nm²": 15.5, "each_further_copy_eV": {"rev-vdW-DF2": -0.37, "r²SCAN+rVV10": -1.05, "optB88-vdW": -0.11, "RPBE": 0.3, "range": "1.35 eV, 295% of their mean size (0.94 eV without RPBE)", "signs": "differ, but only by RPBE's"}, "mean_of_all_copies_eV": {"rev-vdW-DF2": -2.92, "r²SCAN+rVV10": -3.65, "optB88-vdW": -2.81, "RPBE": -2.32}, "in_rev-vdW-DF2": {"copies_by_their_bonds": {"Al to 3 Ir": 16}, "bonds_to_the_slab_Å": {"Al–Ir": "2.46"}, "to_the_nearest_other_copy_Å": "2.01", "contacts_of_bonding_length_between_copies": {"Al–Al": 48, "Al–F": 32}, "mean_bader_charge_e": 1.35, "work_function_eV": 3.64, "largest_move_of_a_slab_atom_Å": 0.12, "the_last_copy's_wavenumbers_cm-1": "229 230 299 373 376 422", "structure_Å": "Al -1.35 7.08 2.00; F -1.35 5.50 3.26; Al 0.01 4.72 2.00; F 0.01 3.14 3.26; Al 2.74 4.72 2.00; F 2.74 3.14 3.26; Al 0.01 9.44 2.00; F 0.01 7.87 3.26; Al 5.47 4.72 2.00; F 4.11 5.50 3.26; Al 8.20 -0.01 2.00; F 6.83 0.78 3.26; Al 1.38 2.35 2.00; F 1.38 0.78 3.26; Al -2.71 9.44 2.00; F -2.72 7.87 3.26; Al 8.20 4.72 2.00; F 6.83 5.50 3.26; Al 10.93 -0.01 2.00; F 9.56 0.78 3.26; Al 9.56 2.35 2.00; F 8.20 3.14 3.26; Al 4.11 2.35 2.00; F 4.11 0.78 3.26; Al 6.84 2.35 2.00; F 5.47 3.14 3.26; Al 6.84 7.08 2.00; F 5.47 7.87 3.26; Al 4.11 7.08 2.00; F 2.74 7.87 3.26; Al 1.38 7.08 2.00; F 1.38 5.50 3.26"}}], "denser_layers": "With 17 copies PET-MAD's relaxations left no such layer: a copy broke up (26 starts); a copy rose out of contact with the slab (6 starts). DFT didn't try that count. So the last row is where the search ended, and a real layer may saturate before or after it.", "unevenness": "In rev-vdW-DF2 these counts lie above patches of a thinner and a denser layer: 6 (0.35 eV a cell), 10 (0.26 eV a cell). Either the copies gather into islands, or the cell or the search missed a lower arrangement.", "whether_the_methods_agree_on_further_copies": {"margin_eV": 0.05, "on_each_member's_sign": {"agree": 9, "disagree": 1}, "on_each_pair's_order": {"agree": 43, "disagree": 1, "too_close_to_tell": 1}}, "at_equilibrium": {"about": "Which of these counts, or none, has the lowest free energy under 10 Pa of AlF as an ideal gas. Every copy is given the last one's harmonic vibrations, or the nearest row's where that copy isn't bound as most are, with modes under 50 cm⁻¹ raised to that. The entropy of their arrangement is left out, so it's rough, and it says nothing of how fast the layer forms, or of whether it reacts instead.", "°C": [200, 300, 400], "copies": {"rev-vdW-DF2": [15, 14, 12], "r²SCAN+rVV10": [15, 15, 15], "optB88-vdW": [14, 12, 12], "RPBE": [12, 12, 12]}, "the_next_lowest_in_rev-vdW-DF2": ["14, at +0.17 eV a cell", "15, at +0.05 eV a cell", "14, at +0.28 eV a cell"]}, "run_times": ["a search for a fragment's layers with the learned potential PET-MAD (136 atoms): 3,104 s on 16 vCPUs (AMD EPYC).", "anneals by molecular dynamics, and relaxations with a learned potential, and not DFT, 10 runs (98 to 128 atoms): 94 to 116 s each on one shared H100.", "relaxations with a learned potential, and not DFT, 10 runs (98 to 128 atoms): 1 to 2 s each on one shared H100.", "rev-vdW-DF2 relaxation of a slab in our DFT code, 38 runs (96 to 128 atoms): 58 to 384 s each on 16 vCPUs (AMD EPYC, Intel Xeon).", "rev-vdW-DF2 single point on a slab in our DFT code, with a search for lower electronic states, 12 runs (96 to 128 atoms): 30 to 701 s each on 16 vCPUs (AMD EPYC).", "r²SCAN+rVV10 single point on a slab in our DFT code, with a search for lower electronic states, 11 runs (96 to 128 atoms): 206 to 375 s each on 16 vCPUs (AMD EPYC).", "optB88-vdW single point on a slab in our DFT code, with a search for lower electronic states, 11 runs (96 to 128 atoms): 52 to 109 s each on 16 vCPUs (AMD EPYC).", "RPBE single point on a slab in our DFT code, with a search for lower electronic states, 11 runs (96 to 128 atoms): 39 to 86 s each on 16 vCPUs (AMD EPYC, Intel Xeon).", "rev-vdW-DF2 force constants of an adsorbate by finite differences in our DFT code, 10 runs (98 to 128 atoms): 218 to 323 s each on 16 vCPUs (AMD EPYC)."]}